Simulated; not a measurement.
{"material": "amorphous Ta₅₅Hf₂₇Zr₁₀Nb₈ oxide", "nominal_atomic_percent": {"Hf": 8.14, "Nb": 2.41, "O": 69.83, "Ta": 16.59, "Zr": 3.02}, "how_its_cells_were_made": "The learned potential PET-MAD-S 1.6 cooled 6 melts of about 98 atoms (starting temperature 4000 to 4500 K) at 89 to 99 K/ps, with its pressure corrected to DFT's, to 45% of their starting temperature, and then to 300 K in a few ps. VASP, in r²SCAN+rVV10 without spin, then relaxed each glass's atoms and volume at 0 K. Springs kept the hot anions from pairing. So fast a quench leaves more disorder than a real glass has, and the composition may really crystallise or unmix.", "cell": "Number 4 of 6. One cell's values scatter about the glass's.", "atoms_in_the_cell": {"Hf": 8, "Nb": 3, "O": 72, "Ta": 17, "Zr": 3}, "structure": {"method": "A learned potential's quench, last relaxed in r²SCAN+rVV10 by our DFT code.", "cubic_cell_side_angstrom": 11.19, "positions_angstrom": {"Hf": [[5.72, 2.76, 4.48], [1.18, 1.34, 10.2], [7.24, 5.72, 4.4], [3.89, 9.85, 1.58], [0.89, 1.99, 6.11], [11.08, 1.34, 2.83], [0.7, 7.5, 7.27], [9.62, 3.93, 3.72]], "Nb": [[0.84, 4.0, 0.93], [6.55, 7.17, 7.65], [9.57, 5.0, 7.25]], "O": [[7.16, 7.08, 5.85], [2.81, 1.46, 0.24], [11.08, 0.55, 6.93], [10.59, 6.36, 6.36], [1.07, 7.82, 9.38], [4.98, 6.22, 7.42], [5.59, 5.23, 9.85], [1.65, 5.59, 10.96], [0.51, 10.83, 1.96], [2.22, 9.07, 0.78], [4.0, 8.05, 2.66], [3.67, 9.3, 8.4], [8.86, 4.85, 5.4], [11.19, 7.87, 0.73], [9.7, 0.2, 3.64], [3.59, 7.17, 10.08], [8.44, 0.22, 7.68], [8.65, 3.2, 7.56], [9.24, 7.03, 10.52], [7.21, 1.84, 5.59], [3.65, 2.54, 3.68], [5.15, 0.6, 4.71], [1.88, 8.42, 6.0], [0.43, 2.12, 0.94], [2.91, 0.98, 6.14], [0.8, 3.42, 10.09], [2.41, 3.56, 6.58], [10.97, 5.55, 8.78], [7.47, 0.46, 2.36], [0.2, 4.15, 2.67], [3.3, 4.09, 9.03], [4.53, 5.81, 1.08], [6.54, 7.14, 3.26], [10.53, 0.76, 9.69], [7.31, 1.99, 11.17], [1.44, 7.87, 3.34], [7.47, 9.68, 4.44], [10.75, 9.11, 7.57], [10.06, 8.87, 3.07], [5.68, 2.47, 2.39], [6.82, 7.68, 9.44], [2.07, 5.87, 7.51], [7.12, 4.28, 1.11], [3.31, 6.33, 4.84], [8.39, 9.47, 1.16], [6.17, 9.12, 7.48], [5.71, 0.41, 7.34], [1.4, 1.22, 4.15], [8.8, 5.6, 2.64], [6.69, 10.25, 10.02], [4.55, 9.02, 5.22], [4.0, 0.55, 2.23], [7.53, 3.5, 3.64], [1.77, 2.04, 8.33], [1.52, 10.55, 9.63], [6.24, 2.65, 8.69], [8.27, 4.52, 10.19], [11.17, 3.62, 7.15], [9.37, 2.51, 2.23], [8.15, 5.96, 7.89], [2.81, 10.09, 3.58], [7.22, 7.02, 0.68], [4.13, 10.01, 10.71], [10.43, 5.16, 0.47], [9.22, 9.54, 9.64], [4.19, 0.83, 9.22], [5.71, 9.05, 1.14], [4.84, 3.26, 0.05], [2.66, 3.89, 1.49], [5.52, 4.82, 4.74], [10.64, 2.57, 4.71], [4.9, 3.16, 6.39]], "Ta": [[2.57, 9.07, 9.97], [7.5, 2.24, 1.82], [10.14, 10.76, 8.29], [8.47, 5.58, 0.69], [5.15, 10.42, 8.95], [7.88, 8.83, 10.63], [8.54, 10.11, 2.99], [6.6, 3.64, 10.3], [3.83, 5.43, 10.52], [1.4, 4.21, 8.35], [3.28, 0.68, 4.21], [11.13, 6.64, 10.49], [2.98, 8.14, 4.52], [0.52, 8.95, 2.16], [7.44, 1.8, 7.39], [3.87, 2.42, 1.45], [5.53, 7.28, 1.76]], "Zr": [[3.84, 5.05, 6.25], [6.02, 10.17, 5.71], [3.82, 2.06, 7.71]]}}, "density": {"method": "The volume that VASP's r²SCAN+rVV10 gave after the learned potential's quench.", "known_error": "It was 4% from the measured density (root mean square) in 45 oxide glasses and dense films.", "g_per_cm3": 7.36}, "thermal_conductivity": {"method": "Calculated by the harmonic theory of Allen and Feldman, in r²SCAN+rVV10 without spin, by our plane-wave PAW DFT code. That relaxed the cell's atoms again at its volume, to 0.003 eV/Å, and found its force constants by perturbation theory, at 500 eV and Γ. They were interpolated to 4×4×4 wavevectors, with the long-ranged forces of the Born charges. A mode's diffusivity sums its couplings to the others by the heat flux, and we gave that sum's delta function a Gaussian's standard deviation of 1.1 meV, which is four spacings of the lower half of the modes. The modes have Bose–Einstein statistics, and the structure is frozen at every temperature. Anharmonicity, the long free paths of sound waves, any electrons' heat and a film's interfaces are left out.", "known_error": "It usually reads low, and it failed its check on films. For about 55 bulk oxide glasses at room temperature, it gave a median 0.8 of the measured value, and 0.65 to 1.1 for eight in ten. About a quarter of those were measured as diffusivities, which we multiplied by our own heat capacities. For 19 oxide and nitride films the median was 0.8 too, but that range was 0.5 to 1.6, and it predicted the changes between one laboratory's films no better than assuming none. In–Zn and In–Ga–Zn oxides read 0.45 to 0.75, and no oxide of Hf or Zr could be checked. Other temperatures are nearly unchecked, and the cold values can be much lower still, as Si₃N₄'s was at 100 K.", "at_300_k_w_per_m_k": 0.735, "along_x_y_and_z_at_300_k_w_per_m_k": [0.791, 0.736, 0.678], "by_temperature_w_per_m_k": {"100 K": 0.385, "150 K": 0.518, "200 K": 0.614, "250 K": 0.684, "300 K": 0.735, "400 K": 0.802, "500 K": 0.84, "600 K": 0.864}}, "dielectric_response": {"method": "Perturbation theory in r²SCAN+rVV10 by our DFT code, on a shifted 2×2×2 mesh, with the ions' part from the harmonic modes at Γ. One soft mode can dominate that part in a cell.", "known_error": "These weren't themselves checked against measurements. In 356 oxide cells both constants were a median 2% above those of a method in VASP, whose static constant erred by about 25% against measured oxides. That one was 1.6 to 1.8 times too high for five of nine films with much La or Zr, and only 0.4 to 0.6 of the four highest measured constants, those of Nb₂O₅, SrTa₂O₆, LaLuO₃ and a bismuth borate.", "electronic_dielectric_constant": 4.36, "static_dielectric_constant": 19.6, "mean_born_charges_e": {"Hf": 5.17, "Nb": 6.37, "O": -2.52, "Ta": 6.15, "Zr": 5.37}}, "run_times": ["r²SCAN+rVV10 relaxation, perturbation theory with a field and Allen–Feldman sums in our DFT code (103 atoms): 732 s on 16 vCPUs (AMD EPYC)."]}